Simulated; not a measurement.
{"formula": "In2GeS4", "space_group": "Pnma", "property": "point defect", "of": {"defect": "Sn on In's site", "site": ["In", "4c", 0.0711, 0.25, 0.0955]}, "method": {"name": "r²SCAN supercell at one k-point, searched from several starting structures in PBEsol, corrected for its size, and set against HSE06's band edges", "program": "VASP 6.6.1, with our DFT code for the band edges and the permittivity, and pydefect 0.10.1 for the correction"}, "notes": ["Charges from +1 to −1 were calculated, in a supercell of 84 atoms whose images lie 11.7 Å apart. There, at one mean-value k-point, away from Γ, VASP relaxed twelve defect structures with PBEsol, and then, with r²SCAN, the best at each charge that the defect held. A relaxation stops, often at its first step in the second functional, once it is predicted to gain under 4 meV more in the first or 8 meV in the second, and that gain is counted. One that runs out of steps may have up to 50 meV left. The size correction (after Kumagai and Oba) uses a static permittivity of 13 to 21 by axis. Of two sites it is on the one that is lowest at a charge of +1, by 0.22 eV in PBEsol. Its other charges were started only there, and on another site its levels may differ.", "Only the nearest neighbours are listed, so longer bonds may be left out."], "caution": "Some of these results are doubtful; see the notes after them.", "values": {"host_band_gap_eV": 1.29, "stable_charges": null, "transition_levels": [{"charges": "+1/0", "above_valence_band_eV": null, "below_conduction_band_eV": null}, {"charges": "0/-1", "above_valence_band_eV": null, "below_conduction_band_eV": null}], "formation_energy_with_fermi_level_at_valence_band_top_eV": {"+1": -0.27, "0": null, "-1": 1.72}, "formation_energy_with_fermi_level_in_mid_gap_eV": null, "growth_for_these_energies": {"favours_the_defect": "most", "chemical_potentials_from_elements_at_0_K_eV": {"Sn": -0.42, "In": -1.01}, "in_equilibrium_with": ["the phases into which the crystal would decompose, in its place", "elemental Ge", "solid GeS₂ from the Materials Project", "solid In₂S₃ from the Materials Project", "solid SnGeS₃ from the Materials Project"]}, "unpaired_electrons": {"+1": 0, "0": 1, "-1": 0}}, "structure": {"cell": {"a": 12.707, "b": 3.891, "c": 12.839}, "sites": [["In", "4c", 0.0711, 0.25, 0.0955], ["In", "4c", 0.1247, 0.25, 0.6371], ["Ge", "4c", 0.3189, 0.25, 0.8662], ["S", "4c", 0.0889, 0.25, 0.4478], ["S", "4c", 0.265, 0.25, 0.1877], ["S", "4c", 0.3803, 0.25, 0.4741], ["S", "4c", 0.4673, 0.25, 0.7421]], "relaxed_in": "r²SCAN", "starting_structure": "a guess, made by putting other elements into another crystal's structure, and relaxing or resizing it with learned potentials"}, "ground_state": {"method": "r²SCAN", "program": "our DFT code", "energy_above_hull_meV_per_atom": 43, "magnetic_order": "none"}, "notes_on_the_results": {"notes": ["Aligned by the mean electrostatic potential, HSE06's valence-band top lies 0.27 eV below r²SCAN's, and its conduction-band bottom 0.13 eV above r²SCAN's, whose gap is 0.90 eV with the supercell's settings. Unless it is said below, a deep level stays put while those edges move, so its depth changes by that edge's shift.", "The charges' crossing (+1/−1) lies 1.00 eV above the valence-band top.", "At a charge of +1, it has 6 S at 2.51 to 2.70 Å, where In had 6 S at 2.57 to 2.75 Å. At a charge of −1, it has 6 S at 2.74 to 2.95 Å, where In had 6 S at 2.57 to 2.75 Å. At a charge of 0 the defect has the localised electron. 35% of its orbital is on one Sn, with 48% in all on six S nearby. The Sn's 6 bonds to S, of 2.51 to 2.70 Å, lengthen by between 0.09 and 0.14 Å.", "These energies put the crystal 43 meV per atom above its competing phases of other formulas, so it is taken as level with them, which narrows the chemical potentials' range or fixes them.", "The following capture's numbers are only for information, and aren't settled, since the energy of one of its two charges isn't. At a charge of 0 the defect can capture a hole from the valence-band top, which frees 0.76 eV. The atoms then move, by 2.4 amu^½ Å in mass-weighted distance, and give 0.43 eV to phonons, so the emission peaks at 0.33 eV. Of that relaxation, 0.10 eV is the correction for the cell's size, mostly for the ions' polarisation beyond it. The motion and its forces are only those within the cell. By the forces that set off that motion, the phonons' mean energy is 30 meV, and so the Huang–Rhys factor is 14. That makes the band 0.27 eV wide at half its height in the cold, and 0.37 eV at 300 K. The two states' parabolas cross 0.06 eV up, which is the classical barrier to capture without light. Any error in HSE06's gap passes into these energies.", "At a charge of 0 the electron is loosely trapped. In our tests such ones came out up to 1.1 eV deeper than in HSE06, so that charge's energy and levels aren't settled. That charge may be the lowest in mid-gap, so the energy there isn't settled.", "These numbers aren't settled, and are only for information. The charges that came out stable are +1, 0 and −1. With the Fermi level at the valence-band top, the formation energy came out at 0.49 eV at a charge of 0. A localised carrier's energy is from an orbital of the distorted cell without it, and moves with its band edge from r²SCAN to HSE06. Counted from the valence-band top, the runs put the level (+1/0) at 0.76 eV and the level (0/−1) at 1.23 eV. In mid-gap the formation energy came out at 0.38 eV.", "With the Fermi level less than 0.27 eV above the valence-band top its energy is below zero, so it would form until it had pushed the Fermi level back.", "The remaining notes are on the crystal's structure and ground state.", "At its size, the gap in r²SCAN is typically 20 to 40% too narrow, by our tests, and can be under half the real one."], "on_the_method": {"known_error": "Twenty donors' levels were 0.15 eV from measured ones on average, but the seven deeper than 0.1 eV were 0.4 off and the worst 1.4; formation energies were 0.5 eV off for Schottky and Frenkel pairs, nearly all in halides, and a like calculation of neutral oxygen vacancies was 0.8 eV off."}}, "run_times": {"this_property": ["Our DFT code, r²SCAN single point (28 atoms, 20 k-points): 21 s on 4 vCPUs (AMD EPYC).", "Our DFT code, HSE06 single point (28 atoms, 24 k-points): 3.4 min on 32 vCPUs (AMD EPYC).", "Our DFT code, r²SCAN single point with band energies (28 atoms, 32 k-points, bands at 4 k-points): 24 s on 4 vCPUs (AMD EPYC).", "Our DFT code, r²SCAN DFPT Γ-point phonons, permittivity and Born charges with their ground state (28 atoms, 40 k-points, 176-point k-mesh for the density and further k-points of its own for the field's response): 5.3 min on 16 vCPUs (AMD EPYC).", "pydefect, finite-size charge corrections, 17 runs: 2 to 4 s each on 4 vCPUs (Intel Xeon), summing to 50 s.", "Its runs, timed or not, include those on the perfect crystal, and any on an element, but not those behind its hull of competing phases."]}}